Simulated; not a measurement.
{"formula": "Mg2Ir2AgZn5", "space_group": "P4/mbm", "property": "plasma frequency and Fermi velocity", "method": {"name": "r²SCAN", "program": "The DFT code and BoltzTraP2 26.3.1", "known_error": "In our tests on 28 metals, its plasma frequencies missed the measured ones by 13% in the median and were mostly too high, most of all in the magnets Fe and FeSn, at 1.7 and 2.6 times the measured."}, "notes": ["BoltzTraP2 interpolated the bands from 462 irreducible k-points. The sums over the Fermi surface are at 300 K, without spin–orbit coupling. The plasma frequency is Drude's, unscreened. All electrons are taken to have one mean free path λ, which isn't calculated. Correlations that make electrons heavier are left out."], "values": {"plasma_frequency_eV": 3.65, "rms_fermi_velocity_1e5_m_per_s": 6.19, "resistivity_times_mean_free_path_1e-16_ohm_m2": 24.8, "lowest_plasma_frequency_eV": 3.11, "highest_plasma_frequency_eV": 4.55, "resistivity_times_mean_free_path_along_best_axis_1e-16_ohm_m2": 17.7, "resistivity_times_mean_free_path_along_worst_axis_1e-16_ohm_m2": 31.0}, "structure": {"cell": {"a": 8.975, "c": 3.992}, "sites": [["Mg", "4g", 0.1702, 0.6702, 0], ["Ir", "4g", 0.3755, 0.8755, 0], ["Ag", "2a", 0, 0, 0], ["Zn", "2c", 0, 0.5, 0.5], ["Zn", "8j", 0.0736, 0.2034, 0.5]], "relaxed_in": "r²SCAN", "starting_structure": "a calculated one from the Alexandria database"}, "ground_state": {"method": "r²SCAN", "program": "dft", "energy_above_hull_meV_per_atom": 90, "magnetic_order": "none"}, "notes_on_the_results": {"notes": ["The plasma frequency is 3.11 eV in the ab plane and 4.55 along c, with a root mean square of 3.65. On their own k-mesh, these sums have 0.21 states per eV and atom at the Fermi level.", "The resistivity times λ is 31.0 × 10⁻¹⁶ Ω m² in the ab plane and 17.7 along c, with a harmonic mean of 24.8."]}, "run_times": {"this_property": ["r²SCAN single point with band energies, 7 runs (20 atoms, 126 k-points): from 17 s (bands at 80 k-points) to 70 s (bands at 190 k-points) on 16 vCPUs (Intel Xeon), summing to 5.7 min.", "BoltzTraP2, band interpolation and Boltzmann transport, 4 runs (20 atoms, 9 bands): from 3 s (36 irreducible k-points) to 7 s (462 irreducible k-points) on 4 vCPUs (AMD EPYC), summing to 20 s.", "Together these used 93 vCPU-minutes."]}}